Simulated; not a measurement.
{"formula": "SrCa8As6", "space_group": "R-3", "property": "point defect", "of": {"defect": "Se on As's site"}, "method": {"name": "r²SCAN+rVV10 supercell at one k-point, searched from several starting structures in PBEsol, corrected for its size, and set against HSE06's band edges", "program": "VASP 6.6.1, with our DFT code for the band edges and the permittivity, and pydefect 0.10.1 for the correction"}, "notes": ["Charges from +1 to −1 were calculated, in a supercell of 60 atoms whose images lie 12.0 Å apart. There, at one mean-value k-point, away from Γ, VASP relaxed ten defect structures with PBEsol, and then, with r²SCAN+rVV10, the best at each charge that the defect held. A relaxation stops, often at its first step in the second functional, once it is predicted to gain under 4 meV more in the first or 8 meV in the second, and that gain is counted. One that runs out of steps may have up to 50 meV left. The size correction (after Kumagai and Oba) uses a static permittivity of 12.7 to 16.7 by axis.", "Only the nearest neighbours are listed, so longer bonds may be left out.", "The remaining notes are on the crystal's structure and ground state.", "The gap in r²SCAN+rVV10 is typically 20 to 30% too narrow, by our tests."], "caution": "Some of these results are doubtful; see the notes after them.", "values": {"host_band_gap_eV": 2.05, "stable_charges": [1, 0], "further_charges_may_be_stable": true, "transition_levels": [{"charges": "+1/0", "above_valence_band_eV": 1.99, "below_conduction_band_eV": 0.06, "kind": "shallow donor"}], "formation_energy_with_fermi_level_at_valence_band_top_eV": {"+1": -0.75, "0": 1.24}, "formation_energy_with_fermi_level_in_mid_gap_eV": 0.27, "growth_for_these_energies": {"favours_the_defect": "most", "chemical_potentials_from_elements_at_0_K_eV": {"Se": -4.23, "As": -2.77}, "in_equilibrium_with": ["the phases into which the crystal would decompose, in its place", "solid Ca₃As₂ from our own calculations", "solid SrCa₂As₂ (structure by analogy)", "solid Ca₅As₃ from the Materials Project", "solid SrSe from the Materials Project"]}}, "structure": {"cell": {"a": 8.282, "c": 21.805}, "sites": [["Sr", "3a", 0, 0, 0], ["Ca", "6c", 0, 0, 0.333], ["Ca", "18f", 0.0006, 0.335, 0.7816], ["As", "18f", 0.0008, 0.3375, 0.9224]], "relaxed_in": "r²SCAN+rVV10", "starting_structure": "a calculated one from the Alexandria database"}, "ground_state": {"method": "r²SCAN+rVV10", "program": "our DFT code", "energy_above_hull_meV_per_atom": 20, "magnetic_order": "none"}, "notes_on_the_results": {"notes": ["Aligned by the mean electrostatic potential, HSE06's valence-band top lies 0.16 eV below r²SCAN+rVV10's, and its conduction-band bottom 0.19 eV above r²SCAN+rVV10's, whose gap is 1.69 eV with the supercell's settings. Unless it is said below, a deep level stays put while those edges move, so its depth changes by that edge's shift.", "The level (+1/0) is shallow: no deeper state of its electron was found by a search that began in PBEsol, and a hydrogen-like model with a calculated band mass of 0.85 free-electron masses binds it by roughly 0.059 eV.", "At a charge of +1, it has 6 Ca at 2.88 to 3.43 Å and 1 Sr at 3.37 Å, where As had 6 Ca at 2.86 to 3.23 Å and 1 Sr at 3.27 Å.", "These energies put the crystal 20 meV per atom above its competing phases of other formulas, which is within the functional's error, so it is taken as level with them, which narrows the chemical potentials' range or fixes them.", "At a charge of −1 the extra electrons spread widely from each of the search's usual starting structures that settled in PBEsol, whose conduction band lies too low. So four distorted starting structures were relaxed again at a k-point where that band lies 0.08 eV higher. None gave a settled structure with those electrons localised in the gap. A DX centre isn't ruled out.", "With the Fermi level less than 0.75 eV above the valence-band top its energy is below zero, so it would form until it had pushed the Fermi level back."], "on_the_method": {"known_error": "Twenty donors' levels were 0.15 eV from measured ones on average, but the seven deeper than 0.1 eV were 0.4 off and the worst 1.4; formation energies were 0.5 eV off for Schottky and Frenkel pairs, nearly all in halides, and a like calculation of neutral oxygen vacancies was 0.8 eV off."}}, "run_times": {"this_property": ["Our DFT code, r²SCAN single point, 2 runs (15 atoms): 11 s (3×3×3 k-mesh) and 18 s (98 k-points) on 4 vCPUs (AMD EPYC).", "Our DFT code, r²SCAN single point with band energies, 2 runs (15 atoms, 3×3×3 k-mesh): 10 s (bands at 31 k-points) and 11 s (bands at 44 k-points) on 16 vCPUs (AMD EPYC).", "Our DFT code, r²SCAN single point with band energies (15 atoms, 3×3×3 k-mesh, bands at 7 k-points): 15 s on 4 vCPUs (AMD EPYC).", "Our DFT code, HSE06 single point with band energies (15 atoms, 3×3×3 k-mesh, bands at 4 k-points): 1.8 min on 16 vCPUs (AMD EPYC).", "Our DFT code, r²SCAN single point with band energies (15 atoms, 4×4×4 k-mesh, bands at 4 k-points): 9 s on 4 vCPUs (AMD EPYC).", "Our DFT code, r²SCAN DFPT Γ-point phonons, permittivity and Born charges with their ground state (15 atoms, 50 k-points, further k-points of its own for the field's response): 70 s on 16 vCPUs (Intel Xeon).", "pydefect, finite-size charge corrections, 9 runs: 2 s each on 4 vCPUs (AMD EPYC), summing to 18 s.", "Its runs, timed or not, include those on the perfect crystal, and any on an element, but not those behind its hull of competing phases."]}}